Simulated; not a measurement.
{"formula": "Pd3PtCu3", "space_group": "R-3", "property": "orbital make-up of the electronic states", "method": {"name": "r²SCAN, with Löwdin's projections of the states", "program": "our DFT code", "known_error": "In our tests on 61 crystals, our DFT code and VASP agreed within 0.05 eV on a centre and 1 point on a share nine times in ten, but another choice of orbitals often changes a share by 10 to 60% of itself, and typically moves a centre by 0.1 eV, or by 0.3 for an early metal's d and 0.7 for a metal's p."}, "notes": ["Our DFT code projects the states on free atoms' orbitals, made orthogonal by Löwdin's method, and our own script averages over energy, so counts and shares are approximate.", "A shell's centre is the mean energy of the middle 80% of its filled states, over all its element's atoms, and its marks are the means around their 10% and 90% points. Its count includes its share of the bonds, so a formally empty shell has one too.", "Energies are from the Fermi level, and states are counted down to −12 eV. A shell may have gaps between its marks, so its centre is a mean and needn't be a level. Weight in a distant band can pull a mark far out, and the centre too.", "Densities of states are of both spins, and are converged to about 5%, except beside narrow peaks and in dips. Those at the Fermi level are averaged over about 0.1 eV, so beside a steep edge they take in its tail.", "The rest of the states lies in shells that aren't named, such as most elements' outer s, or in no orbital, as between the atoms. Most metals' empty p shells aren't projected on, so their neighbours' counts and shares take in part of that weight.", "These states are calculated without spin–orbit coupling, which would split Pt 5d."], "structure": {"cell": {"a": 7.086, "c": 13.135}, "sites": [["Pd", "18f", 0.0379, 0.2405, 0.4151], ["Pt", "6c", 0, 0, 0.2414], ["Cu", "18f", 0.048, 0.2344, 0.9179]], "relaxed_in": "r²SCAN", "starting_structure": "a calculated one from the Alexandria database"}, "values": {"filled_shells": {"Pd 4d": {"electrons_per_atom": 9.4, "centre_eV": -2.65, "lower_mark_eV": -4.9, "upper_mark_eV": -0.6}, "Pt 5d": {"electrons_per_atom": 9.1, "centre_eV": -2.97, "lower_mark_eV": -5.1, "upper_mark_eV": -0.5}, "Cu 3d": {"electrons_per_atom": 9.8, "centre_eV": -2.28, "lower_mark_eV": -4.0, "upper_mark_eV": -0.9}}, "states_at_the_fermi_level_per_eV_per_atom": 0.83, "mean_states_per_eV_per_atom_in_ranges_from_the_fermi_level": {"−1.5 to 0 eV": 1.77, "−0.3 to 0 eV": 1.2, "0 to 0.3 eV": 0.53, "0 to 1.5 eV": 0.32}, "shares_at_the_fermi_level_percent": {"Pd 4d": 54, "Pt 5d": 20, "Cu 3d": 16, "the rest": 10}, "states_at_the_fermi_level_per_eV_per_atom_of_its_element": {"Pd 4d": 1.05, "Pt 5d": 1.18, "Cu 3d": 0.31}}, "ground_state": {"method": "r²SCAN", "program": "our DFT code", "energy_above_hull_meV_per_atom": 31, "magnetic_order": "none"}, "notes_on_the_results": {"notes": ["Within 1.5 eV of the Fermi level the density of states, per eV and atom and averaged over about 0.1 eV, is highest (2.37) at −1.45 eV. Within 1.5 eV of the Fermi level it is lowest (0.24) at +0.50 eV."]}, "run_times": {"this_property": ["Our DFT code, r²SCAN single point with density of states (14 atoms, 7×7×7 k-mesh, 12×12×12 k-mesh for the density of states): 48 s on 16 vCPUs (AMD EPYC)."]}}